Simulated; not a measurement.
{"formula": "ZnMnSi4O10", "space_group": "P4/ncc", "property": "effective masses", "method": {"name": "r²SCAN+U without spin–orbit coupling or phonons, as the bare bands' conductivity masses, averaged over each edge's carriers at 300 K", "program": "The DFT code and BoltzTraP2 26.3.1"}, "notes": ["A carrier's mass is the harmonic mean over directions.", "The distance to the next band is the least at one k-point, among the states within 0.1 eV of the edge.", "The moments are held in their order, which a real crystal may have lost at 300 K. Another order, even of nearly the same energy, can halve or double a heavy mass.", "Values are capped at 50 mₑ. A heavier mass is only rough, and the interpolation's noise can make it far too light.", "These masses can depend strongly on the U, and with the same U two codes differed by a quarter in one of our tests. Real carriers in such a crystal may hop as small polarons, which are left out.", "The remaining notes are on the crystal's structure and ground state.", "In our tests on oxides of divalent Mn or Ni, the gap in r²SCAN with a U was mostly too narrow, by up to 1.8 eV.", "r²SCAN+U can choose the wrong magnetic order, or give one to a crystal that really has none."], "caution": "Some of these results are doubtful; see the notes after them.", "structure": {"origin_choice": 2, "cell": {"a": 7.29, "c": 14.748}, "sites": [["Zn", "4b", 0.75, 0.25, 0], ["Mn", "4c", 0.25, 0.25, 0.056], ["Si", "16g", 0.0143, 0.5978, 0.1451], ["O", "8f", 0.5673, 0.4327, 0.25], ["O", "16g", 0.007, 0.1843, 0.8734], ["O", "16g", 0.0273, 0.6659, 0.4256]], "relaxed_in": "r²SCAN+U (U = 1.7 eV on Mn)", "starting_structure": "a calculated one from the Materials Project"}, "values": {"electron_mass_mₑ": 0.56, "electron_masses_by_direction_mₑ": {"in the ab plane": 0.57, "along c": 0.53}, "electron_density_of_states_mass_mₑ": 0.55, "effective_density_of_conduction_states_at_300_K_per_cm3": 1e+19, "conduction_bottom_at": "Γ", "distance_to_the_next_conduction_band_of_its_spin_eV": 0.5, "hole_mass_mₑ": 11, "hole_masses_by_direction_mₑ": {"in the ab plane": 7.1, "along c": "over 50"}, "hole_density_of_states_mass_mₑ": 8.9, "effective_density_of_valence_states_at_300_K_per_cm3": 6.6e+20, "valence_top_at": "M", "distance_to_the_next_valence_band_of_its_spin_eV": 0.0}, "ground_state": {"method": "r²SCAN+U", "program": "dft", "energy_above_hull_meV_per_atom": 67, "magnetic_order": "antiferromagnetic", "kind_of_order_is_decided_in_this_method": false}, "notes_on_the_results": {"notes": ["Holes, whose edge lies at M: 7.06 mₑ in the ab plane and 6000 along c, with a harmonic mean of 10.6. Their density-of-states mass, with all bands and valleys, is 8.87 mₑ. Two bands of one spin meet at the edge, to within 5 meV.", "The remaining notes are on the crystal's structure and ground state.", "The magnetic order is undecided, since the lowest states are too close to rank with confidence."], "on_the_method": {"known_error": "We have no test on magnets or on bands as narrow as its holes', whose masses depend strongly on the functional and the U, and whose real carriers often hop as small polarons."}}, "run_times": {"this_property": ["r²SCAN+U single point with band energies, 8 runs (64 atoms, 75 k-points, spin-polarised): from 69 s (bands at 15 k-points) to 12 min (bands at 160 k-points) on 16 vCPUs (Intel Xeon), summing to 53 min.", "BoltzTraP2, band interpolation and Boltzmann transport (64 atoms, 8 bands, 136 irreducible k-points): 4 s on 4 vCPUs (AMD EPYC).", "Together these used 14 vCPU-hours."]}}